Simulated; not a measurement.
{"formula": "Y2ScPtGa3Ge2", "space_group": "Amm2", "property": "electric field gradients and quadrupole couplings", "method": {"name": "r²SCAN", "program": "dft", "known_error": "These runs use's own PAW data, which differ from the ground state's."}, "notes": ["The gradients are for atoms at rest. Vzz is the tensor's principal value of largest size. A coupling is the size of eQVzz/h, for the isotope's tabulated quadrupole moment Q (Stone, IAEA, INDC(NDS)-0833, 2021). A site's number counts its element's sites in the structure's order.", "Spin–orbit coupling is left out, which can move the gradients at and beside Pt. In our tests it moved some heavy elements' by next to nothing, and Bi's in Bi₂Se₃ by over half.", "We haven't compared a gradient at Pt with measurement, so the known error doesn't cover it."], "caution": "Some of these results are doubtful; see the notes after them.", "values": {"sites": {"Y": {"Vzz_1e21_V_per_m2": -0.76, "asymmetry": 0.42}, "Sc": {"Vzz_1e21_V_per_m2": -0.87, "asymmetry": 0.06, "isotope": "45Sc", "quadrupole_coupling_size_MHz": 4.61, "highest_NQR_line_MHz": 0.988}, "Pt": {"Vzz_1e21_V_per_m2": 5.32, "asymmetry": 0.34, "Vzz_axis": "along c (towards a neighbouring Sc)"}, "Ga1": {"Vzz_1e21_V_per_m2": -5.0, "asymmetry": 1.0, "isotope": "69Ga", "quadrupole_coupling_size_MHz": 20.7, "highest_NQR_line_MHz": 11.9}, "Ga2": {"Vzz_1e21_V_per_m2": -7.41, "asymmetry": 0.53, "isotope": "69Ga", "quadrupole_coupling_size_MHz": 30.7, "highest_NQR_line_MHz": 16.0}, "Ge": {"Vzz_1e21_V_per_m2": -11.9, "asymmetry": 0.06, "isotope": "73Ge", "quadrupole_coupling_size_MHz": 56.4, "highest_NQR_line_MHz": 9.41}}}, "structure": {"cell": {"a": 4.166, "b": 11.656, "c": 7.08}, "sites": [["Y", "4d", 0, 0.2061, 0], ["Sc", "2a", 0, 0, 0.3773], ["Pt", "2a", 0, 0, 0.7623], ["Ga", "2b", 0.5, 0, 0.0133], ["Ga", "4e", 0.5, 0.1215, 0.6683], ["Ge", "4e", 0.5, 0.1585, 0.2903]], "relaxed_in": "r²SCAN", "starting_structure": "a calculated one from the Open Quantum Materials Database"}, "ground_state": {"method": "r²SCAN", "program": "dft", "energy_above_hull_meV_per_atom": 14, "magnetic_order": "none"}, "notes_on_the_results": {"notes": ["By Löwdin's projections in the DFT code, Pt's d orbitals hold 8.93 electrons, and dxy + dx²−y² − (dxz + dyz)/2 − dz² is −0.06, with z along the axis of Vzz. These counts move charge from anions to cations, so they compare only between sites with like neighbours, and to about 0.03 electron. A positive imbalance makes Vzz more positive, but uneven p orbitals, which aren't counted, often outweigh it.", "The gradient at Pt is what is left of large parts that cancel.", "At Y, Sc, Ga1, Ga2 and Ge, a coarser mesh of k-points may change the gradient by up to a quarter, or by 0.04 × 10²¹ V/m² where it is small.", "Where the asymmetry is near 1, Vzz's sign and axis say little."]}, "run_times": {"this_property": ["r²SCAN single point with electric field gradients (9 atoms, 2,304 k-points): 2.6 min on 4 vCPUs (Intel Xeon).", "r²SCAN single point with electric field gradients on a coarser k-mesh as a check (9 atoms, 1,056 k-points): 2.2 min on 4 vCPUs (Intel Xeon).", "r²SCAN single point (9 atoms, 480 k-points): 51 s on 4 vCPUs (AMD EPYC).", "Together these used 23 vCPU-minutes."]}}